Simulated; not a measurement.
{"formula": "K4Ta2O7", "space_group": "C2/m", "property": "relaxed structure and formation energy", "method": {"name": "r²SCAN", "program": "dft", "known_error": "On oxides and halides in our tests, it missed measured formation enthalpies by 0.07 eV per atom and volumes by 1% on average. Its competing phases and elements may have used any of our builds. Put on one zero, their energies agreed within 0.13 meV per atom in nine of ten, but about one magnetic run in fifty ended in another state."}, "notes": ["A learned potential took the relaxation's first steps, and DFT finished it. No distortion of lower symmetry was looked for, except any that an order of spins or orbitals brings, so the crystal may be unstable against one.", "The values with spin–orbit coupling rest on a further run, with no atom moved. All the others leave it out.", "The hull is built from a list of measured and predicted phases of these elements, in the same method. Most of those were relaxed by a learned potential and then loosely by DFT, which in a few left the potential's cell as it was.", "In our tests the cohesive energies of 22 transition metals missed by 0.4 eV per atom on average, and a compound carries its elements' errors in proportion.", "A label such as K1 counts that element's sites, in the structure's order.", "The formation energy is relative to bcc K, bcc Ta and O₂ molecules.", "Our list of phases has no other structure of this formula, so none was compared.", "In a wide-gap oxide of Ti, V, Nb, Ta, Mo or W, the gap in r²SCAN is typically 0 to 15% below the measured edge of absorption, by our tests."], "structure": {"cell": {"a": 10.88, "b": 6.416, "c": 7.389, "beta": 99.59}, "sites": [["K", "2a", 0, 0, 0], ["K", "2c", 0, 0, 0.5], ["K", "4i", 0.3135, 0, 0.3152], ["Ta", "4i", 0.3588, 0, 0.8013], ["O", "2b", 0, 0.5, 0], ["O", "4i", 0.2059, 0, 0.8729], ["O", "8j", 0.1251, 0.2697, 0.3373]], "relaxed_in": "r²SCAN", "before_relaxation": {"source": "a guess, made by putting other elements into another crystal's structure, and relaxing or resizing it with learned potentials", "space_group": "C2/m", "cell": {"a": 10.741, "b": 6.436, "c": 7.477, "beta": 99.85}, "sites": [["K", "2a", 0, 0, 0], ["K", "2c", 0, 0, 0.5], ["K", "4i", 0.316, 0, 0.3158], ["Ta", "4i", 0.3587, 0, 0.7999], ["O", "2b", 0, 0.5, 0], ["O", "4i", 0.2032, 0, 0.8666], ["O", "8j", 0.1245, 0.2696, 0.3363]]}}, "values": {"formation_energy_eV_per_atom": -2.549, "energy_above_hull_meV_per_atom": 90, "cohesive_energy_eV_per_atom": 5.56, "band_gap_eV": 4.41, "gap_is_direct": true, "least_direct_gap_eV": 4.41, "density_g_per_cm3": 4.12, "volume_Å3_per_atom": 19.56, "magnetic_order": "none", "formation_energy_with_spin_orbit_eV_per_atom": -2.548, "band_gap_with_spin_orbit_eV": 4.41, "least_direct_gap_with_spin_orbit_eV": 4.41, "dimensions_of_bonding": 3, "is_polar": false, "nearest_neighbours_Å": {"Ta–O": 1.82, "K–O": 2.57}, "neighbours": {"K1": "8 O (2 at 2.57, 4 at 3.15 and 2 at 3.21 Å, the nearest two 180° apart) [KO₈ hexagonal bipyramid]", "K2": "6 O (4 at 2.61 and 2 at 3.25 Å) [KO₆ octahedron, uneven bonds, angles 83 to 97°]", "K3": "8 O at 2.71 to 3.49 Å [2 more O at 3.68 Å]", "Ta": "4 O (2 at 1.82, 1 at 1.83 and 1 at 1.94 Å) [TaO₄ tetrahedron, angles 107 to 115°]", "O1": "2 Ta at 1.94 Å (180° apart) and 4 K (2 at 3.21 and 2 at 3.33 Å)", "O2": "1 Ta at 1.83 Å and 5 K (1 at 2.57 and 4 at 3.25 to 3.49 Å)", "O3": "1 Ta at 1.82 Å and 4 K at 2.61 to 3.15 Å"}, "shortest_distances_of_other_pairs_Å": {"K–Ta": 3.54, "K–K": 3.69, "Ta–Ta": 3.88}, "lowest_mixture_of_other_formulas": [{"formula": "K3TaO4", "space_group": "P-1", "share_of_atoms": 0.615, "formation_energy_eV_per_atom": -2.459, "structure_is_by_analogy": true}, {"formula": "KTaO3", "space_group": "Pm-3m", "share_of_atoms": 0.385, "formation_energy_eV_per_atom": -2.928, "structure_is_from": "the Materials Project"}], "energy_above_that_mixture_meV_per_atom": 90}, "notes_on_the_results": {"notes": ["Through its 4 O, Ta shares a corner with 1 Ta (Ta–O–Ta 180°). That count leaves out K.", "The relaxed crystal is itself among the listed phases, one built by analogy with a form of K₄V₂O₇.", "No moments survive from a start with parallel spins.", "The band gap is direct, at Γ."]}, "run_times": {"relaxation_and_ground_state": ["The learned potential PET-MAD, first guess at the structure, which DFT may not use (13 atoms): 12 s on 4 vCPUs (Intel Xeon).", "r²SCAN single point, 2 runs (13 atoms): 9 s (24 k-points) and 17 s (36 k-points, spin-polarised) on 4 vCPUs (Intel Xeon).", "r²SCAN single point (13 atoms, 180 k-points): 9 s on 16 vCPUs (Intel Xeon).", "r²SCAN relaxation (13 atoms, 36 k-points, 5 steps): 23 s on 4 vCPUs (Intel Xeon).", "r²SCAN single point with band energies (13 atoms, 36 k-points, bands at 90 k-points): 11 s on 16 vCPUs (Intel Xeon).", "r²SCAN single point with band energies (13 atoms, 36 k-points, bands at 5 k-points): 12 s on 4 vCPUs (Intel Xeon).", "r²SCAN+SOC single point with band energies (13 atoms, 24 k-points, bands at 11 k-points): 6 s on 16 vCPUs (Intel Xeon).", "Together these used 12 vCPU-minutes."]}}